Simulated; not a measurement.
{"formula": "Cr4ZnGaN2", "space_group": "P-6m2", "property": "a calculation that gave no result", "of": {"calculation": "magnetocrystalline anisotropy", "settings": {"functional": "r2SCAN", "self-consistent": false}}, "method": {"name": "magnetocrystalline anisotropy, for the crystal as relaxed in r²SCAN", "program": "dft"}, "notes": ["The remaining notes are on the crystal's structure and ground state.", "r²SCAN can give a metal moments that are too large, or that the real one lacks, and can choose the wrong order."], "caution": "The crystal's structure or ground state is in some doubt; see the notes after the results.", "structure": {"cell": {"a": 2.857, "c": 13.176}, "sites": [["Cr", "2g", 0, 0, 0.3418], ["Cr", "2h", "1/3", "2/3", 0.1638], ["Zn", "1a", 0, 0, 0], ["Ga", "1d", "1/3", "2/3", 0.5], ["N", "2i", "2/3", "1/3", 0.2548]], "relaxed_in": "r²SCAN", "starting_structure": "a calculated one from the Open Quantum Materials Database"}, "ground_state": {"method": "r²SCAN", "program": "dft", "energy_above_hull_meV_per_atom": 65, "magnetic_order": "antiferromagnetic"}, "notes_on_the_results": {"notes": ["The anisotropy is not settled, since the spins' response to spin–orbit coupling comes out unstable. An unstable response may be the method's fault, or the calculated collinear order may be no minimum.", "The remaining notes are on the crystal's structure and ground state.", "In its magnetic order, a distortion strains the crystal by up to 2.1% and shifts atoms by up to 0.09 Å, which is averaged out in the structure that is given."]}, "run_times": {"this_calculation": ["r²SCAN single point with force-theorem magnetic anisotropy, stopped by an error, 3 runs (16 atoms, 294 k-points, spin-polarised): 95 s to 2.0 min each on 16 vCPUs (AMD EPYC), summing to 5.3 min."]}}